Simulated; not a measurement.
{"formula": "YbNi5", "space_group": "P6/mmm", "property": "surface energy and work function", "of": {"face": "(1 0 -1 1)", "terminations": ["half a plane of Ni, with Ni at 0.48 Å and Ni at 0.95 Å beneath it as cut", "half a plane of Ni, with YbNi2 at 0.95 Å beneath it as cut"]}, "method": {"name": "r²SCAN on a slab", "program": "dft", "known_error": "In our r²SCAN tests on four faces of Fe and Ni, work functions were 0.25 to 1.0 eV too low, and Fe's mean surface energy matched measurement; other magnets' are untested."}, "notes": ["The slab was started in the crystal's magnetic order, and no other was tried at the face.", "Its f electrons can settle in other orbitals than the crystal's, which isn't checked directly. In our tests that moved a metal's surface energy by about 0.1 J/m², and made an oxide's far too high.", "The surface stress is rough: in our test on one face of a metal, it went from 0.8 to 1.9 N/m with the mesh and the thickness.", "The moments are sizes, for each element's outermost atoms, however deep those lie. Each is within a sphere whose radius is about 0.4 of its atom's shortest bond, so a change in that bond at the face changes the value by that alone.", "The cut leaves half of one plane on each side, and a face that ends in a whole plane can have very different values.", "The cut breaks 34.4 Ni–Ni (2.40 to 2.79 Å) and 30.8 Yb–Ni (2.79 to 3.10 Å) bonds per nm², for the two new faces together.", "The slab's two sides differ, so its energy and stress are their means, and any pair of numbers is in the order of the terminations.", "The slab is bare and stoichiometric. A learned potential (PET-OMat) chose its cut and starting positions, from which r²SCAN relaxed it, with its middle held. A reconstruction may have been missed, and no other thickness was tried.", "The values leave out spin–orbit coupling.", "The remaining notes are on the crystal's structure and ground state.", "r²SCAN binds trivalent Yb too weakly, by about 0.6 eV for each Yb atom beyond its usual error, and divalent YbCl₂ by 0.4, in our tests against measurement. It also puts Yb's filled 4f levels too high, which narrows the gap of a compound of divalent Yb or closes it.", "r²SCAN can give a metal moments that are too large, or that the real one lacks, and can choose the wrong order."], "caution": "Some of these results are doubtful; see the notes after them.", "structure": {"cell": {"a": 4.832, "c": 3.899}, "sites": [["Yb", "1a", 0, 0, 0], ["Ni", "2c", "1/3", "2/3", 0], ["Ni", "3g", 0.5, 0, 0.5]], "relaxed_in": "r²SCAN", "starting_structure": "a measured one from the Crystallography Open Database", "slab": {"atoms": 48, "thickness_A": 11.4, "surface_cell": {"a": 6.21, "b": 9.23, "gamma": 74.6}}}, "values": {"mean_surface_energy_J_per_m2": 2.12, "work_function_eV": [4.26, 3.89], "mean_tensile_surface_stress_averaged_over_directions_N_per_m": 1.4, "outer_atoms_move_out_from_slab_middle_A": [{"Ni": -0.16}, {"Ni": -0.19}], "moment_within_spheres_of_topmost_atoms_μB": [{"Ni": 0.75, "Yb": 0.42}, {"Ni": 0.66, "Yb": 0.34}], "their_moment_within_spheres_in_the_crystal_μB": [{"Ni": 0.51, "Yb": 0.4}, {"Ni": 0.51, "Yb": 0.4}]}, "ground_state": {"method": "r²SCAN", "program": "dft", "energy_above_hull_meV_per_atom": 0, "magnetic_order": "ferromagnetic", "kind_of_order_is_decided_in_this_method": false}, "notes_on_the_results": {"notes": ["Those differ slightly, which adds to the error of any difference between the runs, and can by itself fail a check.", "Another cut of this face gives 2.11 J/m², as the mean of its two sides.", "Another cut of this face gives 2.17 J/m².", "The remaining notes are on the crystal's structure and ground state.", "The magnetic order is undecided, since the lowest states are too close to rank with confidence.", "Spin–orbit coupling takes the ground state's density of states at the Fermi level from 1.52 to 1.94 per eV per atom. So large a change may come from a sharp peak, and is then unreliable."]}, "run_times": {"this_property": ["The learned potential PET-OMat, first guess at the structure, which DFT may not use (6 atoms): 7 s on 4 vCPUs (Intel Xeon).", "The learned potential PET-OMat, screening and relaxations of candidate slabs, 3 runs (at most 96 atoms): from 35 s (1 face) to 2.5 min (12 faces) on 16 vCPUs, summing to 4.0 min.", "r²SCAN relaxation in a fixed cell (18 atoms, 80 k-points, spin-polarised, cell with vacuum, 5 steps): 28 min on 32 vCPUs (Intel Xeon).", "r²SCAN relaxation in a fixed cell (18 atoms, 64 k-points, spin-polarised, cell with vacuum, 5 steps): 24 min on 16 vCPUs (Intel Xeon).", "r²SCAN single point, with its SCF unconverged (18 atoms, 168 k-points, spin-polarised, cell with vacuum): 32 min on 16 vCPUs (Intel Xeon).", "r²SCAN single point (18 atoms, 168 k-points, spin-polarised, cell with vacuum): 49 min on 32 vCPUs (Intel Xeon).", "r²SCAN single point (18 atoms, 144 k-points, spin-polarised, cell with vacuum): 21 min on 16 vCPUs (Intel Xeon).", "r²SCAN single point (6 atoms, 2,448 k-points, spin-polarised): 2.6 min on 4 vCPUs (AMD EPYC 9R45).", "r²SCAN single point, 3 runs (spin-polarised): from 3.5 min (6 atoms, 2,688 k-points) to 17 min (24 atoms, 144 k-points, cell with vacuum) on 4 vCPUs (Intel Xeon), summing to 28 min.", "r²SCAN single point, 3 runs (spin-polarised): from 3.5 min (12 atoms, 1,242 k-points) to 20 min (48 atoms, 54 k-points, cell with vacuum) on 16 vCPUs (Intel Xeon), summing to 34 min.", "r²SCAN relaxation in a fixed cell (24 atoms, 64 k-points, spin-polarised, cell with vacuum, 4 steps): 11 s on one H100 GPU.", "r²SCAN relaxation in a fixed cell, 2 runs (48 atoms, 24 k-points, spin-polarised, cell with vacuum, 4 steps): 7.9 to 14 min each on 16 vCPUs (Intel Xeon).", "Together these used 80 vCPU-hours and 11 s of an H100.", "These runs were for 5 cuts of its faces together."]}}